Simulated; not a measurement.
{"property": "capture of carriers at a defect's level", "host": "Hf₀.₅Zr₀.₅O₂ in hafnia's polar orthorhombic form, with Hf and Zr in alternate (001) planes", "formula": "HfZrO4", "space_group": "Pc", "defect": "C on a site of O next to Sc on a site of Hf", "symbol": "C_O–Sc_Hf", "level": "(-1/-2)", "lies_on": "site 4 of O's 4 kinds (2 Hf and 2 Zr at a mean 2.19 Å in the crystal)", "method": "Every value is calculated by DFT, and not measured, in our plane-wave PAW DFT code. Each is under its method's name: the screened hybrid HSE06; DD-r²SCAN, which is r²SCAN with a share of 1/ε∞ = 0.205 of unscreened exact exchange; the middle-range hybrid HISS; or plain r²SCAN, whose gap is too narrow. The cell has 144 sites, on r²SCAN's lattice, with one mean-value k-point and smooth cutoffs centred on 510 eV (HSE06 and HISS) and 540 eV (DD-r²SCAN and r²SCAN). Each charge's start came from a search of many sites, shapes and spins in r²SCAN and HSE06, on an earlier build. HSE06 relaxed those starts. To find two states that a downhill path joins, one charge's structure is then given the other charge and relaxed. Each method relaxed both states at those spins, and followed each along the line through the minima, with closed shells kept unpolarised. Lower electronic states were searched for at both minima's structures, and not at the other points. The points take a looser SCF tolerance than the default, which moved a test's energy by under 0.2 meV. Where the carrier leaves its orbital on the defect, the difference of the two curves is extended as a straight line. Levels have Kumagai and Oba's correction (Phys. Rev. B 89, 195205), and count from that method's own band edges. The ions beyond the cell are added, as a second vibration that a point charge displaces, to the relaxation energies, Huang–Rhys factors, light, barriers and cross-sections. Cross-sections follow Alkauskas, Yan and Van de Walle (Phys. Rev. B 90, 075202), on each method's anharmonic curves. All take HSE06's electron–phonon coupling with the bands within 26 meV of the edge, uncorrected for the cell's charge, and a point charge's Sommerfeld factor at HSE06's harmonic mean mass. That analysis is by our own code. There is no spin–orbit coupling, dispersion term, vibrational entropy or narrowing of the gap by vibrations.", "lab_check": {"result": "This kind missed most of the marks that were set before it was compared with measurements. Only its levels passed. The figures are HSE06's, mostly for Si, Ge and GaN, and no gate oxide or silicon nitride was checked.", "levels": "Passed in HSE06 and DD-r²SCAN, and missed in the other two. 55 of 57 were found, and missed by 0.13 eV on average (10% of the gap), and by up to 0.67. DD-r²SCAN's missed by 0.13, HISS's by 0.18 and r²SCAN's by 0.28. Differences within a host missed by 0.14 eV, which is 90% of their mean size, though those over 0.2 eV had the right sign in 93% of pairs. The only three in oxides (Ga₂O₃ and ZnO) were all about 0.4 eV too shallow (34 to 71% of their depth). HSE06's gaps of GaN and AlN are 8% too narrow, and the other hybrids' 5 to 16% too wide. Oxides' gaps may be further off.", "relaxation_energies": "Missed. 20 were too large by 0.17 eV on average (53% of the measured mean), as an offset and not a factor, and the other hybrids' were larger still. In GaN about 0.07 eV of that comes from how the measured ones are defined. Changes within a host were good to 28%, and those over 0.1 eV had the right sign in 96% of pairs. Ten phonon energies were 37% too low, largely as they leave out the ions beyond the cell.", "light": "Missed. All 16 energies were too low, by 0.45 eV on average (17%; DD-r²SCAN's missed by 12% and HISS's by 11%) and by up to 1.3 in ZnO, though changes over 0.2 eV within a host all had the right sign. Ten widths in GaN were within 11% on average, but their order was unreliable.", "cross_sections": "Missed badly. 30 of 44 got a value. The 16 that release under three times their relaxation energy were off by a median factor of 10, and by up to 10⁵. The other 14 were off by a median factor of about 6,000, and by up to 10¹⁰ or more, nearly all too low, as were all 7 at attractive centres.", "barriers": "Missed. The cross-sections' own had a value for only 11, which missed by 0.02 eV on average, or as much as their size. Of the 16 classical barriers on the curves, 8 were under 0.1 eV, and the rest were 0.12 to 2.3 eV. So a high barrier or a small cross-section here doesn't show that the real capture is slow."}, "known_error": "A random sample, of 69 levels of 25 defects, was repeated in HSE06 in a cell about twice as large, at one k-point. In gaps over 2 eV the levels moved by 0.3% of the gap on average, the relaxation energies by 1.5% of their mean and the barriers by 5% of theirs. In narrower gaps those were 1.3%, 7% and 27%, the last mostly in a few cases. Cross-sections typically moved under twofold, but at worst by over 10⁵ (in Ge). By the later, fuller set of those repeats, about one in nine distances between the minima, and one in seven Huang–Rhys factors, moved by 10% or more. Searching 26 crossings in all coordinates changed their barriers by about 20% of their mean, and lowered 5 by over 0.1 eV. In a small cell, VASP's HSE06 repeated 172 sums of the two relaxation energies to 0.3% of their mean in the wider gaps, and to 0.5% in the narrower. In one more it ended in another electronic state, and was 55% higher. A barrier that rests on an extended curve is rough. Searching 61 defects again, with three times the random moves, found a lower state at 7 of their 183 stable charges (4%).", "definitions": "Q is the mass-weighted distance along the straight line from the higher charge's minimum (x = 0) to the lower's (x = 1). A charge's relaxation energy is its energy at the other's structure above its own minimum. Its phonon energy is from the cell's curvature along Q about that minimum, and its Huang–Rhys factor counts the phonons in its relaxation. A barrier on the curves is the least classical energy at which the two states meet, with the carrier at its band's edge. Tunnelling or a crossing off the line can make a real activation energy far lower, and a repulsive centre's field adds to it. Marcus's is (released − λ)²/4λ, for the mean relaxation energy λ, where the two are within twofold. A capture is inverted if it releases more than the final charge's relaxation energy. Light's energies are vertical ones, between the level and that band's edge. They're given where they lie in the gap and both charges keep the carrier on the defect, and don't show that it glows. A width is at half height, for a Gaussian. It takes one vibration along the line for all those in the cell, and so is narrower than they would give wherever soft and stiff ones both take part. A cross-section is for direct capture by many phonons alone, into one final structure, and is the coefficient over √(3kT/m), with the density-of-states mass. It leaves out capture through excited or hydrogen-like states, other vibrations, Auger capture and light, so a real one can be far larger. The carrier is taken to be in its band, though many oxides trap holes by themselves. A host's atom between the sites, with an empty site beside it, has sometimes just swung aside by about 1 Å, with its bonds whole. A small v is a vacancy.", "notes_with_values_in_HSE06_unless_they_name_another_method": ["In this host HSE06 traps a hole with no defect, about 0.35 eV from its band's edge. So a defect binds one only by as much as its level is deeper than that.", "Some of these results are doubtful; see the notes after them."], "band_gap_eV": {"HSE06": 5.62, "DD-r²SCAN": 6.33, "HISS": 6.49, "r²SCAN": 4.47}, "level_above_valence_band_eV": {"HSE06": 3.17, "DD-r²SCAN": 3.36, "HISS": 3.67, "r²SCAN": 2.27}, "distance_between_the_minima_u½Å": {"HSE06": 5.94, "DD-r²SCAN": 5.92, "HISS": 5.85, "r²SCAN": 5.98}, "longest_move_of_an_atom_Å": {"HSE06": 0.61, "DD-r²SCAN": 0.59, "HISS": 0.61, "r²SCAN": 0.57}, "part_of_each_relaxation_energy_from_ions_beyond_the_cell_eV": 0.29, "states": [{"charge": -1, "net_spin_μB": 0, "structure_in_HSE06": "One C lies 0.41 Å from a 4-fold site of O, with 1 O at 1.57 Å, 1 Hf at 2.13 Å, 1 Sc at 2.16 Å and 2 Zr at 2.31 to 2.34 Å. One Sc lies 0.30 Å from a 7-fold site of Hf, with 6 O at 2.03 to 2.41 Å and 1 C at 2.16 Å. Those two atoms are 2.16 Å apart.", "relaxation_energy_eV": {"HSE06": 1.77, "DD-r²SCAN": 1.72, "HISS": 1.8, "r²SCAN": 1.52}, "phonon_energy_meV": {"HSE06": 40, "DD-r²SCAN": 39, "HISS": 41, "r²SCAN": 36}, "Huang_Rhys_factor": {"HSE06": 40.0, "DD-r²SCAN": 41.0, "HISS": 40.0, "r²SCAN": 38.0}}, {"charge": -2, "net_spin_μB": 1, "structure_in_HSE06": "One C lies on a 4-fold site of O, with 1 Hf at 2.13 Å, 2 Zr at 2.17 to 2.18 Å, 1 Sc at 2.27 Å and 5 O at 2.57 to 2.76 Å. One Sc lies on a 7-fold site of Hf, with 6 O at 2.08 to 2.40 Å and 1 C at 2.27 Å. Those two atoms are 2.27 Å apart.", "relaxation_is_a_rough_one_from_an_extended_curve_in": "HSE06, DD-r²SCAN, HISS and r²SCAN", "relaxation_energy_eV": {"HSE06": 3.19, "DD-r²SCAN": 3.27, "HISS": 3.33, "r²SCAN": 2.87}, "phonon_energy_meV": {"HSE06": 30, "DD-r²SCAN": 30, "HISS": 32, "r²SCAN": 28}, "Huang_Rhys_factor": {"HSE06": 100.0, "DD-r²SCAN": 100.0, "HISS": 100.0, "r²SCAN": 94.0}}], "electron_capture": {"reaction": "C_O–Sc_Hf(-1) + e⁻ → C_O–Sc_Hf(-2)", "centre": "repulsive", "energy_released_eV": {"HSE06": 2.45, "DD-r²SCAN": 2.97, "HISS": 2.82, "r²SCAN": 2.19}, "barrier_rests_on_an_extended_curve_in": "HSE06, DD-r²SCAN, HISS and r²SCAN", "barrier_on_the_curves_eV": {"HSE06": 0.07, "DD-r²SCAN": 0.01, "HISS": 0.04, "r²SCAN": 0.07}, "Marcus's_barrier_eV": {"HSE06": 0.0, "DD-r²SCAN": 0.02, "HISS": 0.01, "r²SCAN": 0.0}, "absorbed_light_that_frees_the_carrier_eV": {"HSE06": 4.22, "DD-r²SCAN": 4.7, "HISS": 4.63, "r²SCAN": 3.71}, "direct_multiphonon_cross_section_at_300_K_cm²": {"HSE06": 1.1e-17, "DD-r²SCAN": 9.4e-17, "HISS": 3.6e-17, "r²SCAN": 1.3e-17}, "its_range_among_the_hybrids_in_decades": 0.9, "in_HSE06": {"coupling_eV_per_u½Å": 0.011, "coupling_taken_at": "C_O–Sc_Hf(-2)", "Sommerfeld_factor_at_300_K": 0.015, "coefficient_at_300_K_cm³_per_s": 9.6e-11, "cross_section_cm²": {"150 K": 1.3e-18, "450 K": 3.1e-17}, "its_activation_energy_near_300_K_eV": 0.07}}, "hole_capture": {"reaction": "C_O–Sc_Hf(-2) + h⁺ → C_O–Sc_Hf(-1)", "centre": "attractive", "energy_released_eV": {"HSE06": 3.17, "DD-r²SCAN": 3.36, "HISS": 3.67, "r²SCAN": 2.27}, "barrier_on_the_curves_eV": {"HSE06": "not found, as the level stops moving", "DD-r²SCAN": "not found, as the level stops moving", "HISS": "not found, as the level stops moving", "r²SCAN": "not found, as the level stops moving"}, "Marcus's_barrier_eV": {"HSE06": 0.05, "DD-r²SCAN": 0.07, "HISS": 0.12, "r²SCAN": 0.0}, "emitted_light_eV": {"HSE06": 1.4, "DD-r²SCAN": 1.63, "HISS": 1.87, "r²SCAN": 0.75}, "its_width_at_0_K_eV": {"HSE06": 0.4, "DD-r²SCAN": 0.4, "HISS": 0.4, "r²SCAN": 0.39}, "no_cross_section": "The curves give none."}, "agreement_between_methods": {"the_level_lies": {"in the gap's upper half": "HSE06, DD-r²SCAN, HISS and r²SCAN"}, "the_electron's_capture_is": {"not inverted": "HSE06, DD-r²SCAN, HISS and r²SCAN"}, "the_hole's_capture_is": {"inverted": "HSE06, DD-r²SCAN, HISS and r²SCAN"}, "range_of_λ_among_the_hybrids_as_percent_of_its_mean": 3}, "atoms_in_HSE06": {"orbital_that_takes_the_carrier": "By Löwdin's projections at x = 0.5 and one k-point, which can make like atoms differ, it has 45% on C1 (mostly p), 15% on O1 (mostly p), 12% on Zr2 (mostly d) and 7% on Zr1 (mostly d), and 1% on the half of the atoms that is furthest from the defect.", "bonds_and_near_distances_that_change_most_Å_from_-1_to_-2": ["O1–C1 1.574 → 2.596", "O1–Zr3 2.700 → 2.209", "O7–Sc1 2.938 → 3.242", "Zr4–O1 2.389 → 2.093", "Zr2–C1 2.335 → 2.168", "O8–Hf2 2.377 → 2.224"], "columns": "atom | place at x = 0, in Å from the defect's middle | move to x = 1, in Å | moments at x = 0 and 1, in μB | Bader charges likewise", "nearest_atoms": ["C1 | 0.64 0.80 0.35 | 0.11 0.03 0.43 | 0.00 0.53 | -1.10 -1.52", "Sc1 | -0.64 -0.80 -0.35 | 0.19 0.14 -0.10 | 0.00 0.10 | 2.10 2.13", "O1 | 0.53 0.81 -1.22 | 0.09 -0.07 -0.59 | 0.00 0.04 | -1.22 -1.38", "O2 | -1.43 -2.41 -1.31 | 0.03 0.08 0.04 | 0.00 0.01 | -1.38 -1.37", "O3 | 0.06 -1.69 1.39 | 0.03 -0.04 -0.09 | 0.00 0.01 | -1.36 -1.36", "O4 | -2.03 0.34 0.74 | 0.08 0.00 0.00 | 0.00 0.01 | -1.38 -1.38", "Hf1 | 2.30 1.82 -0.52 | -0.14 -0.12 -0.05 | 0.00 0.03 | 2.64 2.65", "O5 | 1.23 -1.72 -1.29 | 0.03 0.02 -0.04 | 0.00 0.00 | -1.36 -1.37", "Zr1 | -0.85 1.71 1.87 | 0.00 -0.01 0.11 | 0.00 0.04 | 2.64 2.60", "Zr2 | 1.80 -0.57 1.84 | 0.00 -0.06 0.15 | 0.00 0.09 | 2.64 2.58", "O6 | -2.12 0.42 -1.81 | 0.02 0.00 -0.02 | 0.00 0.00 | -1.38 -1.38", "O7 | -2.57 -2.32 1.26 | -0.03 -0.02 0.05 | 0.00 0.00 | -1.38 -1.37", "Zr3 | 1.86 -0.75 -2.97 | -0.05 0.11 -0.08 | 0.00 0.00 | 2.71 2.73", "Zr4 | -0.83 1.74 -2.95 | 0.04 -0.04 -0.08 | 0.00 0.00 | 2.73 2.73", "O8 | 0.81 0.73 -4.09 | -0.02 -0.01 -0.26 | 0.00 0.00 | -1.40 -1.39", "Hf2 | -0.47 -0.65 -5.55 | 0.01 0.03 -0.07 | 0.00 0.00 | 2.77 2.77"]}, "curves_in_HSE06": {"columns": "x | Q in u½Å | the cell's energy in eV above its own minimum, of C_O–Sc_Hf(-1) | of C_O–Sc_Hf(-2). Brackets mark a point that the curve leaves out, as one charge's electrons are changing their state there or before it, and a dash one that wasn't obtained.", "points": ["-0.42 | -2.50 | 2.690 | –", "-0.34 | -2.04 | 1.468 | –", "-0.25 | -1.49 | 0.628 | –", "-0.19 | -1.15 | 0.330 | (2.878)", "0.00 | 0.00 | 0.000 | (2.417)", "0.17 | 0.99 | 0.121 | (2.047)", "0.33 | 1.98 | 0.368 | 1.435", "0.50 | 2.97 | 0.651 | 0.835", "0.67 | 3.96 | 0.935 | 0.379", "0.83 | 4.95 | 1.214 | 0.097", "1.00 | 5.94 | 1.483 | 0.000", "1.20 | 7.14 | 1.860 | 0.160", "1.38 | 8.23 | 2.418 | 0.626", "1.56 | 9.29 | (3.257) | 1.418", "1.74 | 10.37 | – | 2.615"]}, "host_crystal": {"primitive_cell_Å": ["0.0000 5.0511 0.0000", "-0.0077 0.0000 5.0781", "5.2654 0.0000 -0.0080"], "supercell_matrix": [[-2, 1, -1], [1, -2, -1], [-1, -2, 1]], "nearest_image_Å": 12.5, "means_over_directions_in_r²SCAN": {"optical_permittivity": 4.88, "static_permittivity": 23.6, "mean_longitudinal_optical_phonon_meV": 83}, "masses_of_one_band_and_valley_in_HSE06": {"electron": {"density_of_states": 1.8, "harmonic_mean": 1.8}, "hole": {"density_of_states": 2.5, "harmonic_mean": 1.7}}}, "notes_on_the_results": {"notes_with_values_in_HSE06_unless_they_name_another_method": ["This C_O–Sc_Hf(-1) lies 0.47 eV above the lowest that was found at that charge, which lies on site 2 of O's 4 kinds (2 Hf and 1 Zr at a mean 2.11 Å in the crystal). The level between the two charges' lowest states, which needs a change of site, is at 3.65 eV from the valence band's edge.", "At the other charge's structure C_O–Sc_Hf(-1) has a lower electronic state than the one whose values are given: by 0.56 eV in HSE06 (net spin 2 μB), 0.72 eV in DD-r²SCAN (net spin 2 μB), 0.71 eV in HISS (net spin 2 μB) and 0.53 eV in r²SCAN (net spin 2 μB).", "C_O–Sc_Hf(-2) is never the lowest charge (a negative U), by at least 0.16 eV: -1 and -3 are equal at 3.48 eV from the valence band's edge, though their lowest states and its own aren't all on one kind of site.", "In the search for starts this pair at -2 lay above its separated parts at every Fermi level, so there it isn't bound, and would last only while they can't move.", "In HSE06, DD-r²SCAN, HISS and r²SCAN the level stops moving along the line before it reaches the valence band. An excited state, which an extended curve may follow, or other motions could still take it there, so this doesn't show that holes are captured slowly.", "In HSE06 the curves leave out one or more points at or between the minima, from where the energy or slope breaks from their trend, so barriers beyond that are less sure.", "In HSE06 and HISS an atom moves by over 0.6 Å, so one straight vibration describes the change only roughly."]}, "run_times": ["HSE06 relaxation and search for lower electronic states in our DFT code, 4 runs (144 atoms): 30 to 48 s each on one H100.", "HSE06 in our DFT code: both charges' relaxations, the points of both curves, and the searches for lower electronic states (144 atoms): 281 s on one H100.", "HSE06 relaxation of the perfect supercell, and band edges in the primitive cell, in our DFT code (144 atoms): 24 s on one H200.", "HSE06 electron–phonon couplings with the band edges in our DFT code (144 atoms): 172 s on one H100.", "DD-r²SCAN in our DFT code: both charges' relaxations, the points of both curves, and the searches for lower electronic states (144 atoms): 328 s on one H100.", "DD-r²SCAN relaxation of the perfect supercell, and band edges in the primitive cell, in our DFT code (144 atoms): 24 s on one H200.", "HISS in our DFT code: both charges' relaxations, the points of both curves, and the searches for lower electronic states (144 atoms): 394 s on one H100.", "HISS relaxation of the perfect supercell, and band edges in the primitive cell, in our DFT code (144 atoms): 34 s on one H200.", "r²SCAN in our DFT code: both charges' relaxations, the points of both curves, and the searches for lower electronic states (144 atoms): 1,310 s on 32 vCPUs (Intel Xeon 6975P-C).", "r²SCAN relaxation of the perfect supercell, and band edges in the primitive cell, in our DFT code (144 atoms): 17 s on 32 vCPUs (AMD EPYC)."]}